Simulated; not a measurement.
{"series": "Reduction of Cu(II) with 2 × L, at a net charge of 0, to Cu(I), with no proton", "what_changes": "the ligand L", "about": "These values are gathered from the members' own records, and the series may have further members that aren't given here. A pair of members is compared in the methods that have both. The methods disagree on it if two put it in opposite orders, each by more than any stated margin, and it's otherwise too close to tell if one is within that margin. Signs are counted likewise. A percentage is null where the mean size is within the margin. Agreement between methods doesn't show that they're right.", "quantities": [{"quantity": "standard potential against the hydrogen electrode, in V, with 12 outer waters", "methods_and_checks": ["Single points in def2-TZVPD and SMD water, with any CCSD(T) in a local approximation (DLPNO) and near its basis limit, on B3LYP-D4's structures and vibrations of the lowest forms that a learned potential proposed, at 25 °C. Any CCSD(T) has ωB97M-V's outer waters. All methods share their arrangements, which scatter by about 6 kJ/mol a solute, so small differences between members may be chance. Against 76 potentials that were measured, or follow from measured constants, ωB97M-V's values with 12 outer waters were 0.20 V off on average (34% of their mean size), with a mean error of +0.12. The other methods' average misses were: PBE0-D3(BJ) 0.19, r²SCAN-D4 0.31, CCSD(T) 0.08 (on 12). Between like-charged cases that differ only in the ion or the ligand, the 104 changes were off by 35% of their measured mean size, and 96% of the 83 of 0.2 V or more had the right sign. Within one oxidation state, the 46 changes were off by 14% of their measured mean size, and 100% of the 35 of 0.2 V or more had the right sign. The check of ωB97M-V, whose marks were 0.3 V, 50% and 85%, was passed."]}, {"quantity": "standard potential against the hydrogen electrode, in V, with no outer waters", "methods_and_checks": ["Single points in def2-TZVPD and SMD water, with any CCSD(T) in a local approximation (DLPNO) and near its basis limit, on B3LYP-D4's structures and vibrations of the lowest forms that a learned potential proposed, at 25 °C. Each species' form was chosen by ωB97M-V, allowing for outer waters, and so needn't be its lowest without them, or in another method. Against 76 potentials that were measured, or follow from measured constants, ωB97M-V's values with no outer waters were 0.47 V off on average (83% of their mean size), with a mean error of +0.43. The other methods' average misses were: PBE0-D3(BJ) 0.36, r²SCAN-D4 0.27, LC-ωPBE-D3(BJ) 0.44, CCSD(T) 0.29 (on 12). Between like-charged cases that differ only in the ion or the ligand, the 104 changes were off by 29% of their measured mean size, and 99% of the 83 of 0.2 V or more had the right sign. Within one oxidation state, the 46 changes were off by 18% of their measured mean size, and 100% of the 35 of 0.2 V or more had the right sign. The check of ωB97M-V, whose marks were 0.3 V, 50% and 85%, was missed."], "members": [{"member": "5-aminotetrazolate", "note": "[Cu(CH₂N₅)₂(H₂O)₃] + e⁻ ⇌ [Cu(CH₂N₅)₂]⁻ + 3 H₂O.", "ωB97M-V": 0.83, "PBE0-D3(BJ)": 0.66, "r²SCAN-D4": 0.49, "LC-ωPBE-D3(BJ)": 0.9}, {"member": "acetate", "note": "[Cu(C₂H₃O₂)₂(H₂O)₃] + e⁻ ⇌ [Cu(C₂H₃O₂)₂]⁻ + 3 H₂O.", "ωB97M-V": 0.45, "PBE0-D3(BJ)": 0.21, "r²SCAN-D4": -0.04, "LC-ωPBE-D3(BJ)": 0.51}, {"member": "acetylacetonate", "note": "[Cu(C₅H₇O₂)₂(H₂O)₂] + e⁻ ⇌ [Cu(C₅H₇O₂)₂]⁻ + 2 H₂O.", "ωB97M-V": -0.3, "PBE0-D3(BJ)": -0.46, "r²SCAN-D4": -0.68, "LC-ωPBE-D3(BJ)": -0.19}, {"member": "fluoride", "note": "[CuF₂(H₂O)₄] + e⁻ ⇌ [CuF₂]⁻ + 4 H₂O. Its record lists a doubt.", "ωB97M-V": 0.39, "PBE0-D3(BJ)": 0.26, "r²SCAN-D4": 0.02, "LC-ωPBE-D3(BJ)": 0.57}, {"member": "glycinate", "note": "[Cu(C₂H₄NO₂)₂(H₂O)] + e⁻ ⇌ [Cu(C₂H₄NO₂)₂]⁻ + H₂O.", "ωB97M-V": -0.22, "PBE0-D3(BJ)": -0.46, "r²SCAN-D4": -0.63, "LC-ωPBE-D3(BJ)": -0.28}, {"member": "nitrate", "note": "[Cu(NO₃)₂(H₂O)₄] + e⁻ ⇌ [Cu(NO₃)₂(H₂O)₂]⁻ + 2 H₂O.", "ωB97M-V": 0.6, "PBE0-D3(BJ)": 0.44, "r²SCAN-D4": 0.19, "LC-ωPBE-D3(BJ)": 0.68}, {"member": "phosphate", "note": "[Cu(H₂PO₄)₂(H₂O)₄] + e⁻ ⇌ [Cu(H₂PO₄)₂(H₂O)]⁻ + 3 H₂O.", "ωB97M-V": 0.44, "PBE0-D3(BJ)": 0.27, "r²SCAN-D4": 0.03, "LC-ωPBE-D3(BJ)": 0.54}, {"member": "silicate", "note": "[Cu(H₃SiO₄)₂(H₂O)₄] + e⁻ ⇌ [Cu(H₃SiO₄)₂]⁻ + 4 H₂O.", "ωB97M-V": 0.66, "PBE0-D3(BJ)": 0.49, "r²SCAN-D4": 0.29, "LC-ωPBE-D3(BJ)": 0.8}], "agreement": {"margin": 0.05, "all methods": {"on_each_member's_sign": {"agree": 5, "disagree": 0, "too_close_to_tell": 3}, "on_each_pair's_order": {"agree": 23, "disagree": 2, "too_close_to_tell": 3}}, "PBE0-D3(BJ) against ωB97M-V": {"on_each_member's_sign": {"agree": 8, "disagree": 0}, "on_each_pair's_order": {"agree": 23, "disagree": 0, "too_close_to_tell": 5}, "mean_difference": -0.18, "mean_absolute_difference_as_percent_of_the_mean_size": 37.0, "mean_absolute_difference_in_changes_between_members_as_percent_of_their_mean_size": 9.3}, "r²SCAN-D4 against ωB97M-V": {"on_each_member's_sign": {"agree": 5, "disagree": 0, "too_close_to_tell": 3}, "on_each_pair's_order": {"agree": 24, "disagree": 1, "too_close_to_tell": 3}, "mean_difference": -0.398, "mean_absolute_difference_as_percent_of_the_mean_size": 81.7, "mean_absolute_difference_in_changes_between_members_as_percent_of_their_mean_size": 10.8}, "LC-ωPBE-D3(BJ) against ωB97M-V": {"on_each_member's_sign": {"agree": 8, "disagree": 0}, "on_each_pair's_order": {"agree": 24, "disagree": 2, "too_close_to_tell": 2}, "mean_difference": 0.085, "mean_absolute_difference_as_percent_of_the_mean_size": 20.6, "mean_absolute_difference_in_changes_between_members_as_percent_of_their_mean_size": 17.1}}}]}